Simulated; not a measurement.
{"series": "Pd on Ba's site in different crystals", "what_changes": "the host, in order of its band gap", "about": "These values are gathered from the members' own records, and the series may have further members that aren't given here. A pair of members is compared in the methods that have both. The methods disagree on it if two put it in opposite orders, each by more than any stated margin, and it's otherwise too close to tell if one is within that margin. Signs are counted likewise. A percentage is null where the mean size is within the margin. Agreement between methods doesn't show that they're right.", "quantities": [{"quantity": "the donor level, at which it stops being positive, in eV below the conduction-band bottom", "methods_and_checks": ["Each member is one guest atom in a supercell at one k-point, corrected for the cell's size, and usually by a larger cell in r²SCAN, which in narrow gaps has four. With VASP its structures were searched for in PBEsol and relaxed in r²SCAN, with rVV10 where that is named. The hybrids HSE06 and DD-RSH-CAM, in our DFT code, start mainly from those and from each other's, and r²SCAN's levels are set against HSE06's band edges, so the three aren't independent. Spin–orbit coupling is left out. Where an element has several sites, members may be on different ones. A value that isn't settled is left out, and the members' own records have further doubts. On 104 measured levels r²SCAN was 14% of the gap off on average, which passed our mark. It missed on 3d metals on a site and in Ge. On 105 measured levels HSE06 was 13% of the gap off on average, which passed our mark. It missed on 3d metals on a site, on interstitials and in Ge. On 98 measured levels DD-RSH-CAM was 16% of the gap off on average, which passed our mark. It missed on 3d metals on a site, on interstitials, in Ge, on single acceptors, on interstitial hydrogen and on 3d metals. The tests of the method as it's run here weren't blind: the calculation, and our rules for which values count, were refined after results on those cases had been seen, though nothing was fitted to them. In earlier blind tests against measurement, all three passed our mark on hydrogen and missed it on single donors, and r²SCAN passed it on 3d metals and missed it on single acceptors. A level in the gap is never negative, so the tally of signs says nothing here."], "members": [{"member": "BaTiO3 (P4mm)", "note": "The host is probably unstable at 0 K.", "r²SCAN": 2.2, "HSE06": 2.43, "DD-RSH-CAM": 2.96}, {"member": "BaTiO3 (R3m)", "r²SCAN": 2.58, "HSE06": 2.93, "DD-RSH-CAM": 3.51}], "agreement": {"margin": 0.05, "all methods": {"on_each_member's_sign": {"agree": 2, "disagree": 0}, "on_each_pair's_order": {"agree": 1, "disagree": 0}}, "HSE06 against r²SCAN": {"on_each_member's_sign": {"agree": 2, "disagree": 0}, "on_each_pair's_order": {"agree": 1, "disagree": 0}, "mean_difference": 0.29, "mean_absolute_difference_as_percent_of_the_mean_size": 12.1, "mean_absolute_difference_in_changes_between_members_as_percent_of_their_mean_size": 31.6}, "DD-RSH-CAM against r²SCAN": {"on_each_member's_sign": {"agree": 2, "disagree": 0}, "on_each_pair's_order": {"agree": 1, "disagree": 0}, "mean_difference": 0.845, "mean_absolute_difference_as_percent_of_the_mean_size": 35.4, "mean_absolute_difference_in_changes_between_members_as_percent_of_their_mean_size": 44.7}}}, {"quantity": "the acceptor level, at which it turns negative, in eV above the valence-band top", "methods_and_checks": ["Each member is one guest atom in a supercell at one k-point, corrected for the cell's size, and usually by a larger cell in r²SCAN, which in narrow gaps has four. With VASP its structures were searched for in PBEsol and relaxed in r²SCAN, with rVV10 where that is named. The hybrids HSE06 and DD-RSH-CAM, in our DFT code, start mainly from those and from each other's, and r²SCAN's levels are set against HSE06's band edges, so the three aren't independent. Spin–orbit coupling is left out. Where an element has several sites, members may be on different ones. A value that isn't settled is left out, and the members' own records have further doubts. On 104 measured levels r²SCAN was 14% of the gap off on average, which passed our mark. It missed on 3d metals on a site and in Ge. On 105 measured levels HSE06 was 13% of the gap off on average, which passed our mark. It missed on 3d metals on a site, on interstitials and in Ge. On 98 measured levels DD-RSH-CAM was 16% of the gap off on average, which passed our mark. It missed on 3d metals on a site, on interstitials, in Ge, on single acceptors, on interstitial hydrogen and on 3d metals. The tests of the method as it's run here weren't blind: the calculation, and our rules for which values count, were refined after results on those cases had been seen, though nothing was fitted to them. In earlier blind tests against measurement, all three passed our mark on hydrogen and missed it on single donors, and r²SCAN passed it on 3d metals and missed it on single acceptors. A level in the gap is never negative, so the tally of signs says nothing here."], "members": [{"member": "BaTiO3 (P4mm)", "note": "The host is probably unstable at 0 K.", "r²SCAN": 2.69, "HSE06": 2.78, "DD-RSH-CAM": 3.1}, {"member": "BaTiO3 (R3m)", "r²SCAN": 2.7, "HSE06": 2.72, "DD-RSH-CAM": 3.04}], "agreement": {"margin": 0.05, "all methods": {"on_each_member's_sign": {"agree": 2, "disagree": 0}, "on_each_pair's_order": {"agree": 0, "disagree": 0, "too_close_to_tell": 1}}, "HSE06 against r²SCAN": {"on_each_member's_sign": {"agree": 2, "disagree": 0}, "on_each_pair's_order": {"agree": 0, "disagree": 0, "too_close_to_tell": 1}, "mean_difference": 0.055, "mean_absolute_difference_as_percent_of_the_mean_size": 2.0, "mean_absolute_difference_in_changes_between_members_as_percent_of_their_mean_size": null}, "DD-RSH-CAM against r²SCAN": {"on_each_member's_sign": {"agree": 2, "disagree": 0}, "on_each_pair's_order": {"agree": 0, "disagree": 0, "too_close_to_tell": 1}, "mean_difference": 0.375, "mean_absolute_difference_as_percent_of_the_mean_size": 13.9, "mean_absolute_difference_in_changes_between_members_as_percent_of_their_mean_size": null}}}, {"quantity": "formation energy from the elements at 0 K, with the Fermi level in mid-gap, in eV", "methods_and_checks": ["The guest comes from its element at 0 K, and any atom that it replaces returns to its own, so no compound limits their chemical potentials. The Fermi level is in the middle of HSE06's gap, and each method has its own lowest charge there. The elements have r²SCAN's structures and magnetic orders in each method, but for weak moments and moves worth under 0.05 eV, and any change that r²SCAN found in a larger supercell is added in each. Unless it's noted otherwise, the r²SCAN and rev-vdW-DF2 values are VASP's, shifted by our DFT code's difference from it on single points in r²SCAN. The HSE06 value comes from the same code and supercells as its levels, with no dispersion forces. The rev-vdW-DF2 value comes from single points in VASP on r²SCAN's structures and spins, at each charge within 0.5 eV of the lowest in r²SCAN. HSE06's and rev-vdW-DF2's formation energies haven't been checked against measurements."], "members": [{"member": "BaTiO3 (P4mm)", "note": "HSE06's value rests on elemental Pd, and a hybrid is poorly suited to a metal with partly filled d bands. The host is probably unstable at 0 K.", "r²SCAN": 7.3, "HSE06": 6.54, "rev-vdW-DF2": 7.38}, {"member": "BaTiO3 (R3m)", "note": "HSE06's value rests on elemental Pd, and a hybrid is poorly suited to a metal with partly filled d bands.", "r²SCAN": 7.65, "HSE06": 7.01, "rev-vdW-DF2": 7.69}], "agreement": {"margin": 0.1, "all methods": {"on_each_member's_sign": {"agree": 2, "disagree": 0}, "on_each_pair's_order": {"agree": 1, "disagree": 0}}, "HSE06 against r²SCAN": {"on_each_member's_sign": {"agree": 2, "disagree": 0}, "on_each_pair's_order": {"agree": 1, "disagree": 0}, "mean_difference": -0.7, "mean_absolute_difference_as_percent_of_the_mean_size": 9.4, "mean_absolute_difference_in_changes_between_members_as_percent_of_their_mean_size": 34.3}, "rev-vdW-DF2 against r²SCAN": {"on_each_member's_sign": {"agree": 2, "disagree": 0}, "on_each_pair's_order": {"agree": 1, "disagree": 0}, "mean_difference": 0.06, "mean_absolute_difference_as_percent_of_the_mean_size": 0.8, "mean_absolute_difference_in_changes_between_members_as_percent_of_their_mean_size": 11.4}}}]}